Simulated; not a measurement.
{"formula": "CsMgPdF5", "space_group": "Imma", "property": "band gap", "method": {"name": "HSE06, without phonons or spin–orbit coupling, but for the values that name the coupling", "program": "dft", "known_error": "We have no test on such crystals, and in our tests on nine compounds of Pd, Pt or Ir without moments, none an oxide, fluoride or chloride, HSE06 missed the measured gap by 0.3 eV on average, either way."}, "notes": ["If this gap lies between the filled and the empty d levels of Pd, excitations within that shell can absorb light far below it.", "Coordinates of k are in the reciprocal axes of the conventional cell."], "values": {"band_gap_eV": 3.12, "gap_type": "indirect, but nearly direct", "valence_top_at": "Γ", "conduction_bottom_at": "zone-boundary point k = (0, 0, 1)", "least_direct_gap_eV": 3.13, "least_direct_gap_at": "Γ", "band_gap_with_spin_orbit_eV": 3.11}, "structure": {"cell": {"a": 6.528, "b": 7.493, "c": 10.544}, "sites": [["Cs", "4e", 0, 0.25, 0.621], ["Mg", "4a", 0, 0, 0], ["Pd", "4c", 0.25, 0.25, 0.25], ["F", "4e", 0, 0.25, 0.9353], ["F", "16j", 0.2241, 0.0627, 0.1201]], "relaxed_in": "r²SCAN", "starting_structure": "a calculated one, made by putting other elements into a structure from the Materials Project or the Crystallography Open Database and relaxing it with the learned potential PET-OMat"}, "ground_state": {"method": "r²SCAN", "program": "dft", "energy_above_hull_meV_per_atom": 7, "band_gap_eV": 1.26, "magnetic_order": "none"}, "notes_on_the_results": {"notes": ["The gap with spin–orbit coupling is HSE06's, less the 0.01 eV that the coupling takes from the gap in r²SCAN on this structure."]}, "run_times": {"this_property": ["HSE06 single point with band energies (16 atoms, 4×4×4 k-mesh, bands at 1 k-point): 13 s on 16 vCPUs (AMD EPYC).", "r²SCAN+SOC single point with band energies (16 atoms, 45 k-points, with a search for the band edges over many further k-points): 35 s on 16 vCPUs (Intel Xeon).", "Together these used 13 vCPU-minutes.", "Of these, the runs added for a study of the band edges with spin–orbit coupling (methods run: r²SCAN+SOC) used 9.3 vCPU-minutes.", "A calculation may also rest on runs that weren't added for it."]}}